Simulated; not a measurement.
{"formula": "Nd2Zr2O7", "space_group": "Fd-3m", "property": "relaxed structure and ground state", "method": {"name": "r²SCAN+D3", "program": "our DFT code", "in_general": "The crystal is relaxed with density functional theory in our DFT code, a plane-wave PAW code, using r²SCAN+D3, with spin. That is r²SCAN, a meta-GGA functional, with the D3(BJ) correction for dispersion forces. DFT starts from a learned potential's guess (PET-MAD or PET-OMat) where that lies near the starting structure, and from the starting structure too where the guess goes far. A few collinear magnetic orders are tried wherever a moment survives, and the relaxation keeps the starting symmetry unless such an order lowers it. All this is at 0 K, for perfectly ordered crystals, without zero-point energy, spin–orbit coupling or a Hubbard U. D3 adds an attraction between pairs of atoms, whose strength goes by their elements and their numbers of neighbours. It is used with Becke–Johnson damping and without its three-body term. D4 has one, but its pair terms differ too, since they depend on charges and have other fitted numbers. In the binding between layers, chains or molecules, that difference outweighed the triples in about half of 38 crystals that we compared. For some elements the pairs' strength can change abruptly with the number of neighbours, which put steps of up to 75 meV per atom in the energies of their measured crystals as we scaled the cells. Such steps turned up with Cr, Mn, Fe, Co, Ni, Ge, Mo, Tc, Ru, Pd, In, Sn, W, Re, Tl and Pb, though seldom with some of them.", "caveats": ["Holding 4f in the core leaves false steps in formation energy. Beyond La's own error against measurement, our sesquioxides in plain r²SCAN are bound too weakly by 0.4 eV for each Pr, 0.25 for Nd and 0.1 for Sm, and too strongly by up to 0.1 for Tb to Er and 0.2 for Tm.", "The steps are smaller in alloys. The energy above competing phases mostly cancels these steps. A frozen 4f shell overstates the lanthanides' contraction. In our r²SCAN tests against measured cells, insulators' volumes were typically 2% too large with Pr or Nd and 1 to 2% too small with Dy to Tm, against 0.5% too large with Y, La or Lu.", "Our PAW files hold the 4f electrons of Nd in the core, as those of a trivalent ion, so its 4f moments and levels are left out unless a method treats that shell by name."]}, "notes": ["Nd is calculated as trivalent, with its 4f electrons held in the core, so their moment and levels are left out. Its PAW file is pslibrary's, regenerated by Quantum ESPRESSO 7.5's atomic code with an added f projector that was set by agreement with VASP.", "Holding 4f in the core leaves false steps in formation energy. Beyond La's own error against measurement, our sesquioxides in plain r²SCAN are bound too weakly by 0.4 eV for each Pr, 0.25 for Nd and 0.1 for Sm, and too strongly by up to 0.1 for Tb to Er and 0.2 for Tm. Gd's and Lu's, with 4f in the valence, are 0.15 and 0.2 too weak on that scale. The steps are smaller in alloys. The energy above competing phases mostly cancels these steps. A frozen 4f shell overstates the lanthanides' contraction. In our r²SCAN tests against measured cells, insulators' volumes were typically 2% too large with Pr or Nd and 1 to 2% too small with Dy to Tm, against 0.5% too large with Y, La or Lu."], "structure": {"origin_choice": 2, "cell": {"a": 10.682}, "sites": [["Nd", "16c", 0, 0, 0], ["Zr", "16d", 0.5, 0.5, 0.5], ["O", "8a", 0.125, 0.125, 0.125], ["O", "48f", 0.4154, 0.125, 0.125]], "relaxed_in": "r²SCAN+D3", "starting_structure": "a measured one from the Crystallography Open Database", "before_relaxation": {"space_group": "Fd-3m", "origin_choice": 2, "cell": {"a": 10.684}, "sites": [["Nd", "16c", 0, 0, 0], ["Zr", "16d", 0.5, 0.5, 0.5], ["O", "8a", 0.125, 0.125, 0.125], ["O", "48f", 0.4154, 0.125, 0.125]]}}, "values": {"volume_Å3_per_atom": 13.85, "density_g_per_cm3": 6.35, "formation_energy_eV_per_atom": -3.782, "band_gap_eV": 4.09, "least_direct_gap_eV": 4.11, "magnetic_order_without_4f_moments": "none"}, "measured": ["Measured at an unlisted temperature: a = 10.684 Å (Physica Status Solidi, Sectio B: Basic Research 101, 765, 1980; COD 1530978). The relaxed volume is 0.1% smaller. In the measured cell, the relaxed fractional coordinates put every atom within 0.01 Å of its measured place."], "notes_on_the_results": {"notes": ["Relaxed Nd₂Zr₂O₇: space group Fd-3m, 22 atoms in the primitive cell, 13.85 Å³ per atom, 6.35 g/cm³", "Neighbours: Nd has 8 O (2 at 2.31 and 6 at 2.59 Å). Zr has 6 O at 2.09 Å [ZrO₆ octahedron, angles 82 to 98°]. O1 has 4 Nd at 2.31 Å. O2 has 2 Zr at 2.09 Å (129° apart) and 2 Nd at 2.59 Å. The shortest Nd–Nd distance is 3.78 Å, Nd–Zr 3.78 Å and Zr–Zr 3.78 Å.", "Formation energy: −3.782 eV per atom, from double hcp Nd (space group P6_3/mmc), ω-Zr (space group P6/mmm; r²SCAN+D3 puts this form 16 meV per atom lower than hcp Zr) and O₂ molecules.", "Magnetism: no moments survive from a start with parallel spins. Nd's 4f moment is left out, since its 4f electrons are held in the core.", "Band gap (r²SCAN+D3): 4.09 eV, indirect, from X to Γ. The least direct gap is 4.11 eV, at Γ."]}, "run_times": {"this_calculation": ["The learned potential PET-OMat, first guess at the structure, which DFT may not use (22 atoms): 9 s on 4 vCPUs (AMD EPYC).", "Our DFT code, r²SCAN+D3 single point, 2 runs (22 atoms): 10 s (3×3×3 k-mesh, spin-polarised) and 15 s (5×5×5 k-mesh) on 4 vCPUs (AMD EPYC).", "Our DFT code, r²SCAN+D3 relaxation (22 atoms, 3×3×3 k-mesh, 5 steps): 29 s on 4 vCPUs (AMD EPYC).", "Our DFT code, r²SCAN+D3 single point with band energies, 2 runs (22 atoms, 3×3×3 k-mesh): 9 s (bands at 5 k-points) and 15 s (bands at 20 k-points) on 4 vCPUs (AMD EPYC).", "s-dftd3, D3 dispersion energies at several volumes (22 atoms): 1 s on 4 vCPUs (AMD EPYC).", "Together these used 5.9 vCPU-minutes."]}}